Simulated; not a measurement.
{"formula": "KCrSnSe4", "space_group": "Pm", "property": "electric field gradients and quadrupole couplings", "method": {"name": "r²SCAN+rVV10", "program": "dft", "known_error": "In our tests on 74 crystals, none a known magnet or with a U, 83 quadrupole couplings lay typically 10% from the measured ones, but small ones can be far off, and in four salts with nearly degenerate d orbitals Fe's Mössbauer splittings were mostly 1.6 to 3 times too large."}, "notes": ["The gradients are for atoms at rest. Vzz is the tensor's principal value of largest size. A coupling is the size of eQVzz/h, for the isotope's tabulated quadrupole moment Q (Stone, IAEA, INDC(NDS)-0833, 2021). A site's number counts its element's sites in the structure's order.", "Spin–orbit coupling is left out, which can move the gradients at and beside Sn. In our tests it moved some heavy elements' by next to nothing, and Bi's in Bi₂Se₃ by over half.", "The gradients are those of the magnetic state, whose order, uneven filling of the orbitals or slight distortion can give a site a gradient or an asymmetry that the structure's symmetry forbids. Where it makes a site's atoms differ, the largest is given. An NQR line leaves out the hyperfine field of that order, which would split it.", "The remaining notes are on the crystal's structure and ground state.", "Without a U, the gap in r²SCAN+rVV10 of a compound with moments on an open d shell can be several times too narrow.", "r²SCAN+rVV10 can choose the wrong magnetic order, or give one to a crystal that really has none."], "values": {"sites": {"K": {"Vzz_1e21_V_per_m2": -1.99, "asymmetry": 0.3, "Vzz_axis": "at 40° to its shortest bond (to Se)", "isotope": "39K", "quadrupole_coupling_size_MHz": 2.91, "highest_NQR_line_MHz": 1.48}, "Cr": {"Vzz_1e21_V_per_m2": -0.58, "asymmetry": 0.72, "isotope": "53Cr", "quadrupole_coupling_size_MHz": 2.1, "highest_NQR_line_MHz": 1.14}, "Sn": {"Vzz_1e21_V_per_m2": -1.16, "asymmetry": 0.05}, "Se1": {"Vzz_1e21_V_per_m2": -10.9, "asymmetry": 0.32}, "Se2": {"Vzz_1e21_V_per_m2": -9.89, "asymmetry": 0.55}, "Se3": {"Vzz_1e21_V_per_m2": 11.3, "asymmetry": 0.58}, "Se4": {"Vzz_1e21_V_per_m2": 10.9, "asymmetry": 0.68}}}, "structure": {"cell": {"a": 6.489, "b": 3.82, "c": 8.127, "beta": 106.55}, "sites": [["K", "1a", 0, 0, 0], ["Cr", "1a", 0.1403, 0, 0.5073], ["Sn", "1b", 0.6423, 0.5, 0.5049], ["Se", "1a", 0.5284, 0, 0.6984], ["Se", "1a", 0.7535, 0, 0.3114], ["Se", "1b", 0.0559, 0.5, 0.6895], ["Se", "1b", 0.2275, 0.5, 0.3257]], "relaxed_in": "r²SCAN+rVV10", "starting_structure": "a calculated one, made by putting other elements into a structure from the Materials Project or the Crystallography Open Database and relaxing it with the learned potential PET-OMat"}, "ground_state": {"method": "r²SCAN+rVV10", "program": "dft", "energy_above_hull_meV_per_atom": 0, "magnetic_order": "antiferromagnetic"}, "run_times": {"this_property": ["r²SCAN+rVV10 single point with electric field gradients (14 atoms, 120 k-points, spin-polarised): 43 s on 16 vCPUs (Intel Xeon)."]}}